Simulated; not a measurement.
{"formula": "ScCoAs", "space_group": "P-62m", "property": "relaxed structure and formation energy", "method": {"name": "r²SCAN", "program": "dft", "known_error": "On magnetic metals in our tests, it missed measured formation enthalpies by 0.08 eV per atom and volumes by 2% on average. Its competing phases and elements may have used any of our builds. Put on one zero, their energies agreed within 0.13 meV per atom in nine of ten, but about one magnetic run in fifty ended in another state."}, "notes": ["A learned potential took the relaxation's first steps, and DFT finished it. No distortion of lower symmetry was looked for, except any that an order of spins or orbitals brings, so the crystal may be unstable against one.", "The hull is built from a list of measured and predicted phases of these elements, in the same method. Most of those were relaxed by a learned potential and then loosely by DFT, which in a few left the potential's cell as it was.", "In our tests the cohesive energies of 22 transition metals missed by 0.4 eV per atom on average, and a compound carries its elements' errors in proportion.", "The states at the Fermi level are averaged over about 0.1 eV.", "A label such as As1 counts that element's sites, in the structure's order.", "The formation energy is relative to hcp Sc (ferromagnetic in r²SCAN, unlike the real metal; the moments lower that metal by about 40 meV per Sc atom), ferromagnetic fcc Co (lower in r²SCAN than its usual form) and black As (not its usual form).", "r²SCAN puts the magnetic metals Cr, Fe and Co too low in energy beside many of their compounds, so one that has been made can seem unstable, most of all where that element is among its competing phases. In our tests, the formation energies of CoSb, Co₂P, Zr₂Co, HfCo₂, FeGe, FeSi and Cr₃Si lay about 0.1 to 0.2 eV per atom above measured ones, but those of Pt's alloys with Cr or Fe (CrPt₃, FePt, FePt₃ and Fe₃Pt) lay about as far below.", "r²SCAN can give a metal moments that are too large, or that the real one lacks, and can choose the wrong order."], "structure": {"cell": {"a": 6.469, "c": 3.754}, "sites": [["Sc", "3f", 0.412, 0, 0], ["Co", "3g", 0.7569, 0, 0.5], ["As", "1a", 0, 0, 0], ["As", "2d", "1/3", "2/3", 0.5]], "relaxed_in": "r²SCAN", "before_relaxation": {"source": "a calculated one from the Alexandria database", "space_group": "P-62m", "cell": {"a": 6.405, "c": 3.822}, "sites": [["Sc", "3f", 0.4202, 0, 0], ["Co", "3g", 0.7604, 0, 0.5], ["As", "1a", 0, 0, 0], ["As", "2d", "1/3", "2/3", 0.5]]}}, "values": {"formation_energy_eV_per_atom": -0.939, "energy_above_hull_meV_per_atom": 123, "cohesive_energy_eV_per_atom": 4.81, "band_gap_eV": 0.0, "states_at_fermi_level_per_eV_per_atom": 0.16, "unenhanced_sommerfeld_coefficient_mJ_per_K2_per_mol_of_atoms": 0.38, "density_g_per_cm3": 6.55, "volume_Å3_per_atom": 15.12, "magnetic_order": "antiferromagnetic", "kind_of_order_is_decided_in_this_method": true, "net_moment_μB_per_formula_unit": 0.0, "dimensions_of_bonding": 3, "is_polar": false, "nearest_neighbours_Å": {"Co–As": 2.45, "Sc–As": 2.67}, "neighbours": {"Sc": "5 As (1 at 2.67 and 4 at 2.71 Å), 6 Co (2 at 2.92 and 4 at 2.98 Å) and 4 Sc at 3.38 Å", "Co": "4 As (2 at 2.45 and 2 at 2.50 Å), 2 Co at 2.72 Å and 6 Sc (2 at 2.92 and 4 at 2.98 Å) [CoAs₄ tetrahedron, angles 97 to 115°]", "As1": "6 Co at 2.45 Å and 3 Sc at 2.67 Å [AsCo₆Sc₃ tricapped trigonal prism]", "As2": "3 Co at 2.50 Å and 6 Sc at 2.71 Å [AsCo₃Sc₆ tricapped trigonal prism]"}, "lowest_mixture_of_other_formulas": [{"formula": "ScAs", "space_group": "Fm-3m", "share_of_atoms": 0.667, "formation_energy_eV_per_atom": -1.593, "structure_is_from": "the Materials Project"}, {"formula": "Co", "share_of_atoms": 0.333}], "energy_above_that_mixture_meV_per_atom": 123}, "notes_on_the_results": {"notes": ["Through its 5 As, Sc shares edges with 6 Sc and 6 Co, and corners with 10 Sc (Sc–As–Sc 120 to 138°) and 6 Co. Through its 4 As, Co shares edges with 6 Sc and 2 Co, and corners with 6 Sc and 10 Co (Co–As–Co 100 to 143°).", "Another structure of this formula, one built by analogy with a form of ScCoP, in space group Pnma, lies 9 meV per atom above the crystal.", "It has no gap, as the valence and conduction bands overlap, by at least 0.48 eV."]}, "run_times": {"relaxation_and_ground_state": ["The learned potential PET-OMat, first guess at the structure, which DFT may not use (9 atoms): 10 s on 4 vCPUs (Intel Xeon).", "r²SCAN single point, 6 runs (9 atoms): from 10 s (96 k-points, spin-polarised) to 48 s (396 k-points, spin-polarised, light settings) on 4 vCPUs (AMD EPYC), summing to 2.5 min.", "r²SCAN single point, 8 runs (18 atoms, spin-polarised): from 21 s (6×6×6 k-mesh, light settings) to 52 s (216 k-points, light settings) on 16 vCPUs, summing to 4.9 min.", "r²SCAN relaxation, 2 runs (spin-polarised): 22 s (9 atoms, 360 k-points, 6 steps) and 43 s (18 atoms, 180 k-points, 5 steps) on 16 vCPUs.", "r²SCAN single point with band energies, 4 runs (18 atoms, 448 k-points, spin-polarised): from 30 s (bands at 14 k-points) to 99 s (bands at 251 k-points) on 16 vCPUs, summing to 3.6 min.", "Together these used 2.7 vCPU-hours."]}}